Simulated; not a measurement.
{"formula": "Cs2KAg2F7", "space_group": "I4/mmm", "property": "electric field gradients and quadrupole couplings", "method": {"name": "r²SCAN", "program": "dft", "known_error": "In our tests on 74 crystals, 83 quadrupole couplings of various elements lay typically 10% from the measured ones, and within 25% four times in five, though small ones can be far off."}, "notes": ["The gradients are for atoms at rest. Vzz is the tensor's principal value of largest size. A coupling is the size of eQVzz/h, for the isotope's tabulated quadrupole moment Q (Stone, IAEA, INDC(NDS)-0833, 2021). A site's number counts its element's sites in the structure's order."], "caution": "Some of these results are doubtful; see the notes after them.", "structure": {"cell": {"a": 4.4, "c": 22.989}, "sites": [["Cs", "4e", 0, 0, 0.182], ["K", "2a", 0, 0, 0], ["Ag", "4e", 0, 0, 0.4081], ["F", "2b", 0, 0, 0.5], ["F", "4e", 0, 0, 0.3127], ["F", "8g", 0, 0.5, 0.087]], "relaxed_in": "r²SCAN", "starting_structure": "a calculated one from the Alexandria database"}, "values": {"sites": {"Cs": {"Vzz_1e21_V_per_m2": -0.7, "asymmetry": 0.0, "isotope": "133Cs", "quadrupole_coupling_size_MHz": 0.058, "highest_NQR_line_MHz": 0.012}, "K": {"Vzz_1e21_V_per_m2": 0.09, "asymmetry": 0.0, "Vzz_axis": "along c", "isotope": "39K", "quadrupole_coupling_size_MHz": 0.126, "highest_NQR_line_MHz": 0.063}, "Ag": {"Vzz_1e21_V_per_m2": 1.86, "asymmetry": 0.0}, "F1": {"Vzz_1e21_V_per_m2": 19.3, "asymmetry": 0.0}, "F2": {"Vzz_1e21_V_per_m2": 7.93, "asymmetry": 0.0}, "F3": {"Vzz_1e21_V_per_m2": 13.9, "asymmetry": 0.02}}}, "ground_state": {"method": "r²SCAN", "program": "dft", "energy_above_hull_meV_per_atom": 26, "magnetic_order": "none"}, "notes_on_the_results": {"notes": ["At Cs, Ag, F1, F2 and F3, a coarser mesh of k-points may change the gradient by up to a quarter, or by 0.04 × 10²¹ V/m² where it is small.", "The remaining notes are on the crystal's structure and ground state.", "By the formula's charges, there are holes on its Ag or its anions, which r²SCAN may spread too far. So the real crystal may have moments or a gap, as most other salts with such holes do in our calculations."]}, "run_times": {"this_property": ["r²SCAN single point with electric field gradients (12 atoms, 800 k-points): 5 s on 16 vCPUs (AMD EPYC).", "r²SCAN single point with electric field gradients (12 atoms, 512 k-points): 28 s on 4 vCPUs (Intel Xeon).", "Together these used 3.2 vCPU-minutes."]}}